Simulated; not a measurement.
{"title": "the first reaction of F₂ near the Ge–Si back bond of (*Si)GeF₃, on Si(100)-(2×1), with one F on each dimer atom (after 2 F₂)", "sort": "an etchant's first reaction at a bond", "process": "chemical etching, by neutral molecules or atoms in a vacuum, with no ions, light or solvent", "equation": "the surface + F₂(g) → F (on a further Si42 and a further Si50) + F (on a further Si52), with the surface's Si42–Si50 parted", "notation": "A star marks an atom that is bound to the rest of the solid, a dot a dangling bond, and (g) one molecule or atom in the gas.", "surface": "Si(100)-(2×1), with one F on each dimer atom. Ge took the place of the reacting Si atom. The surface had already been through (*Si)₂(*SiF)GeF + F₂(g) → (*Si)₂GeF₂ + *SiF₂. Then came (*Si)₂GeF₂ + F₂(g) → (*Si)GeF₃ + *SiF. Each earlier step gave the lowest such product that a search found, whatever its barrier. A freer search of one of those steps ended with another bond broken, and the search for this step didn't start from that form, whatever its energy.", "molecules": ["F₂, fluorine"], "method": {"slab": "The slab was cut from the bulk crystal, with 7 atomic layers and an H-capped back. The lowest 2 layers and their H are held. For this record DFT relaxed all but the 32 held atoms of the slab's 84 (GeSi₅₅H₁₆F₁₂), in a periodic cell of 10.87 by 10.87 Å at 90° (1.18 nm²) that is 27.5 Å high.", "dft": "Plane-wave PAW DFT, with a cutoff of 570 eV (around which the plane waves fade out), a 2×2 mesh of k-points shifted from Γ by 0.5 and 0.5 of a step, Gaussian smearing of 0.01 eV and a dipole correction. Each gas is one molecule in a box, at the same cutoff. Structures were converged on r²SCAN+rVV10's own forces, to 0.03 eV/Å unless a doubt says otherwise, by our optimiser, in which a learned potential only chooses the next point. Each energy is then a single point with a search for lower electronic states, magnetic ones included. The values in HSE06-D3(BJ), rev-vdW-DF2 and RPBE are such single points on r²SCAN+rVV10's structures, and not those methods' own minima or saddles. RPBE has no dispersion term, so can put a state that dispersion binds, as it does a large adsorbed molecule, far too high.", "search": "Paths were searched with the potential PET-MAD (PET-MAD-S 1.6, learned from r²SCAN without spin), with D3(BJ) added. From 3 choices of reacting atoms it relaxed 112 poses with the bonds half made, tried to climb from 16 of them to saddles, and drove the bonds from 10 other starts, and found 9 paths, repeats included. The choices were of these sorts: end on; side on. 3 of the lowest paths were then tried in DFT. The record gives one that runs downhill from the gas if there is one, and otherwise the lowest, preferring those without side reactions. Each saddle has a negative curvature in DFT, and was followed down on both sides. A lower path, or another reaction altogether, may exist. Any barrier between the gas and the path's start wasn't searched for in DFT. Beside those counts, a second search from 40 new starts, with another learned potential, offered DFT no further path. Paths that begin after some other reaction were refused. That was so for 1 of the first search's tries, so another reaction may come first.", "zero_point_terms": "They are harmonic, from the vibrations of 9 atoms at and around the reacting bonds, with all the others held.", "warnings": "The optimiser's points go through the program's interface for dynamics, which can warn of a trajectory's energy whenever the search jumps to an unrelated structure. A real change of electronic state at a given structure shows against its single point, and is then listed as a doubt."}, "known_errors": ["Where 17 saddles from the same search were set against experiments, mostly for small molecules on silicon and metals, r²SCAN+rVV10's energy from the gas was off by 0.38 eV on average (70% of their mean size), and too low in 16. Against seven measured activation energies of eliminations from silanes, halodisilanes and germanes in the gas, r²SCAN+rVV10 with zero-point terms was off by 0.18 eV on average (8%), and missed our mark on the changes between like reactions (0.28 eV off, or about 100% of their mean size). On those molecules ωB97M-V (7%) and CCSD(T) (5%) met our marks. The highest step of one atom's removal didn't predict the measured activation energies of eight whole etches of Si and SiO₂, and missed our mark. Three of those, all by halogens or their atoms, had a stage for which no path to a stable product was found, and the other five were off by 0.8 eV on average (about 80%).", "In a random 44 steps with a whole barrier, a harder search from another seed moved that by a mean 0.04 eV (3%), and lowered no highest saddle by over 0.05 eV, but in two it found only a barrier 0.3 or 0.5 eV (5 or 48%) higher. Of eight with a partial or stray path, it lowered one by 1.05 eV (75% of those barriers' mean). Of 11 with no barrier, it gave a saddle in one. ", "Energies are electronic ones, extrapolated to no smearing, with no zero-point, thermal or entropy terms and no spin–orbit coupling. They hold for this slab and coverage, and the slab's size wasn't varied for this case.", "A surface that earlier steps prepared may not be in its lowest form. ", "Only this bond was searched, so the etchant may react more easily at another. "], "doubts": ["Some of these results are doubtful; see the notes after them."], "reacting_bonds": {"mechanism_searched": "A search for the cleavage of just this bond found no path from the whole etchant and surface. So this one asked only for one F–F bond's parting beside it, and the equation tells what followed.", "how_the_search_began": "end on", "bonds_to_break": ["F85–F86"], "pairs_that_the_search_drew_together": ["Si41–F85"]}, "outcome": "One saddle was found on the path.", "values": [{"quantity": "barrier", "definition": "The energy of the saddle less that of the path's start.", "eV": {"r²SCAN+rVV10": 0.04, "HSE06-D3(BJ)": 0.1, "rev-vdW-DF2": 0.06, "RPBE": 0.18}, "agreement": "The slab's 3 methods with dispersion span 0.06 eV.", "zero_point_term_to_add_eV": {"r²SCAN+rVV10": -0.01}}, {"quantity": "saddle's energy from the gas", "definition": "The energy of the saddle less that of the reactants apart. It's negative where the saddle lies below the gas's level.", "eV": {"r²SCAN+rVV10": -0.13, "HSE06-D3(BJ)": 0.05, "rev-vdW-DF2": -0.04, "RPBE": 0.32}, "agreement": "The slab's 3 methods with dispersion disagree on the sign, and span 0.18 eV, or 138% of r²SCAN+rVV10's value. RPBE, without dispersion, has the opposite sign to r²SCAN+rVV10.", "zero_point_term_to_add_eV": {"r²SCAN+rVV10": 0.02}}, {"quantity": "reverse barrier", "definition": "The energy of the saddle less that of the path's end.", "eV": {"r²SCAN+rVV10": 5.6, "HSE06-D3(BJ)": 5.42, "rev-vdW-DF2": 5.38, "RPBE": 4.99}, "agreement": "The slab's 3 methods with dispersion span 0.22 eV, or 4% of r²SCAN+rVV10's value.", "zero_point_term_to_add_eV": {"r²SCAN+rVV10": -0.04}}, {"quantity": "largest rise", "definition": "Each method's own largest rise from one state to a later one, between the reactants and the products, among the states that it calculated. In r²SCAN+rVV10 it's from the path's start to the saddle.", "eV": {"r²SCAN+rVV10": 0.04, "HSE06-D3(BJ)": 0.1, "rev-vdW-DF2": 0.06, "RPBE": 0.32}, "agreement": "The slab's 3 methods with dispersion span 0.06 eV.", "zero_point_term_to_add_eV": {"r²SCAN+rVV10": -0.01}}, {"quantity": "adsorption energy", "definition": "The energy of the path's start less that of the reactants apart. It's negative where the gas binds, before it reacts. Only places near the reacting sites were searched.", "eV": {"r²SCAN+rVV10": -0.17, "HSE06-D3(BJ)": -0.05, "rev-vdW-DF2": -0.1, "RPBE": 0.14}, "agreement": "The slab's 3 methods with dispersion agree on the sign, and span 0.12 eV, or 71% of r²SCAN+rVV10's value. RPBE, without dispersion, has the opposite sign to r²SCAN+rVV10.", "zero_point_term_to_add_eV": {"r²SCAN+rVV10": 0.02}}, {"quantity": "reaction energy", "definition": "The energy of the path's end less that of the reactants apart. It's negative where the step releases energy. The product is the minimum in which this path ends, and may not be the lowest.", "eV": {"r²SCAN+rVV10": -5.73, "HSE06-D3(BJ)": -5.37, "rev-vdW-DF2": -5.42, "RPBE": -4.67}, "agreement": "The slab's 3 methods with dispersion agree on the sign, and span 0.36 eV, or 6% of r²SCAN+rVV10's value. RPBE, without dispersion, has the same sign as r²SCAN+rVV10.", "zero_point_term_to_add_eV": {"r²SCAN+rVV10": 0.05}}], "rate_constants": {"about": "log₁₀ of rates in s⁻¹ over one saddle at one site, by harmonic transition-state theory. Each takes its method's energies, and r²SCAN+rVV10's quantum vibrations of the atoms that the zero-point terms cover, with those under 50 cm⁻¹ raised to that. The spread is that of the methods with dispersion. It isn't the whole error, since tunnelling, other paths, anharmonic motion and the other atoms' entropy are left out. None is given where a barrier is too low for the theory, or from a molecule that the method binds by under 3kT. They haven't been checked against measurements, and aren't rates of growth or etching.", "tables": [{"of": "From the gas over the saddle. It's for a free site and an ideal gas at 1 Torr, and holds while adsorbed molecules mostly desorb again. None is given where they would mostly fill the site.", "rates": [{"celsius": 25, "log10_per_second": {"r²SCAN+rVV10": 4.7, "HSE06-D3(BJ)": 1.7, "rev-vdW-DF2": 3.1, "RPBE": -3.0}, "spread_in_decades": 3.0}, {"celsius": 250, "log10_per_second": {"r²SCAN+rVV10": 4.1, "HSE06-D3(BJ)": 2.4, "rev-vdW-DF2": 3.2, "RPBE": -0.3}, "spread_in_decades": 1.7}, {"celsius": 600, "log10_per_second": {"r²SCAN+rVV10": 3.9, "HSE06-D3(BJ)": 2.9, "rev-vdW-DF2": 3.3, "RPBE": 1.3}, "spread_in_decades": 1.0}]}, {"of": "From the path's start over the saddle. The molecule can desorb instead, so this doesn't rank gases by how readily they react.", "rates": [{"celsius": 25, "log10_per_second": {"r²SCAN+rVV10": 11.4, "HSE06-D3(BJ)": null, "rev-vdW-DF2": 11.0, "RPBE": null}}, {"celsius": 250, "log10_per_second": {"r²SCAN+rVV10": 11.7, "HSE06-D3(BJ)": null, "rev-vdW-DF2": null, "RPBE": null}}]}, {"of": "Backwards from the path's end over the saddle.", "rates": [{"celsius": 25, "log10_per_second": {"r²SCAN+rVV10": -80.4, "HSE06-D3(BJ)": -77.4, "rev-vdW-DF2": -76.7, "RPBE": -70.2}, "spread_in_decades": 3.7}, {"celsius": 250, "log10_per_second": {"r²SCAN+rVV10": -39.7, "HSE06-D3(BJ)": -38.0, "rev-vdW-DF2": -37.6, "RPBE": -33.9}, "spread_in_decades": 2.1}, {"celsius": 600, "log10_per_second": {"r²SCAN+rVV10": -18.1, "HSE06-D3(BJ)": -17.1, "rev-vdW-DF2": -16.9, "RPBE": -14.6}, "spread_in_decades": 1.2}]}]}, "notes": ["In the potential, 4 of the 9 paths that were found reached the product with no saddle."], "states": {"about": "All of these are r²SCAN+rVV10's, unless a key names another method. An atom's number is its place in the cell, and a bonded neighbour is any atom within about 1.3 times the sum of the covalent radii, which at a saddle can be a mere contact. Energies count from the surface before the step, with any arriving gas far away. An imaginary wavenumber is from DFT's curvature along a direction that the optimiser's model gave, so its size is a lower limit. Bader's charges are left out where their basins were doubtful, and on a slab with covalent bonds between like atoms, where their signs can mislead. Löwdin's are on another scale, and are too positive by the electrons that their orbitals miss, as their mean shows. A slab's gap and edges are those of the whole thin slab at its k-points, surface states and underside included, so they aren't the material's own. Those points omit Γ, so they can overstate even the slab's gap, and serve only to compare states. Where a molecule has no bound empty level, its LUMO is a state of its box. The dipole is the whole cell's, and is positive where its positive end is on top.", "in_order": [{"state": "the surface before the step", "is": "a minimum", "bonded_neighbours_Å": {"Si41": "Si50 2.35, Si34 2.36, Si37 2.36, Ge49 2.38"}, "loewdin_charges_e": {"Si41": -0.04, "mean of all atoms": 0.04}, "gap_eV": {"r²SCAN+rVV10": 1.61, "HSE06-D3(BJ)": 2.08}, "band_edges_from_the_vacuum_eV": {"r²SCAN+rVV10": {"highest_filled": -7.07, "lowest_empty": -5.46}, "HSE06-D3(BJ)": {"highest_filled": -7.46, "lowest_empty": -5.39}}, "dipole_e_Å": -1.22}, {"state": "the arriving gas", "is": "a molecule of F₂", "lengths_Å": {"F85–F86": 1.4}, "bonded_neighbours_Å": {"F85": "F86 1.40", "F86": "F85 1.40"}, "loewdin_charges_e": {"F85": 0.02, "F86": 0.02, "mean of all atoms": 0.02}, "homo_lumo_gap_eV": {"r²SCAN+rVV10": 4.73, "HSE06-D3(BJ)": 7.19}}, {"state": "the path's start", "is": "a minimum", "energy_eV": -0.17, "lengths_Å": {"F85–F86": 1.4, "Si41–F85": 5.05}, "bonded_neighbours_Å": {"Si41": "Si50 2.35, Si34 2.36, Si37 2.36, Ge49 2.38", "F85": "F86 1.40", "F86": "F85 1.40"}, "loewdin_charges_e": {"Si41": -0.04, "F85": 0.02, "F86": 0.02, "mean of all atoms": 0.04}, "gap_eV": {"r²SCAN+rVV10": 1.49, "HSE06-D3(BJ)": 2.07}, "dipole_e_Å": -1.2}, {"state": "the saddle", "is": "a saddle", "energy_eV": -0.13, "lengths_Å": {"F85–F86": 1.4, "Si41–F85": 4.57}, "imaginary_wavenumber_per_cm": 50, "bonded_neighbours_Å": {"Si41": "Si50 2.35, Si37 2.36, Si34 2.36, Ge49 2.38", "F85": "F86 1.40", "F86": "F85 1.40"}, "loewdin_charges_e": {"Si41": -0.04, "F85": 0.0, "F86": 0.03, "mean of all atoms": 0.04}, "gap_eV": {"r²SCAN+rVV10": 0.99, "HSE06-D3(BJ)": 2.07}, "dipole_e_Å": -1.18}, {"state": "the path's end", "is": "a minimum", "energy_eV": -5.73, "lengths_Å": {"F85–F86": 2.99, "Si41–F85": 3.25}, "bonded_neighbours_Å": {"Si41": "Si50 2.34, Si37 2.36, Si34 2.37, Ge49 2.39", "F85": "Si50 1.72, Si42 1.88", "F86": "Si52 1.62"}, "loewdin_charges_e": {"Si41": -0.07, "F85": -0.38, "F86": -0.48, "mean of all atoms": 0.05}, "gap_eV": {"r²SCAN+rVV10": 0.88, "HSE06-D3(BJ)": 1.3}, "dipole_e_Å": -1.3, "other_bonds_since_the_reactants": "Si42–F85, Si50–F85 and Si52–F86 formed, and Si42–Si50 parted"}]}, "structures": {"about": "Positions in Å of the reacting groups and the atoms that hold them, with the vacuum along +z. The minima and saddles are r²SCAN+rVV10's. The slab is periodic in its plane, so two bonded atoms may be printed a cell apart.", "the path's start": "Si34 2.73 8.24 12.43; Si37 5.35 5.38 12.34; Si41 4.23 6.94 13.70; Si42 6.92 9.54 13.72; Ge49 2.86 6.66 15.63; Si50 6.07 7.75 14.92; Si52 5.48 2.68 15.00; F85 5.24 10.40 17.24; F86 5.01 11.67 17.77", "the saddle": "Si34 2.73 8.24 12.43; Si37 5.35 5.38 12.32; Si41 4.23 6.94 13.69; Si42 6.90 9.53 13.75; Ge49 2.87 6.67 15.63; Si50 6.08 7.70 14.93; Si52 5.50 2.72 15.00; F85 5.20 10.46 16.44; F86 5.08 11.32 17.55", "the path's end": "Si34 2.76 8.27 12.43; Si37 5.36 5.30 12.40; Si41 4.23 6.90 13.70; Si42 7.05 9.79 13.56; Ge49 2.81 6.62 15.61; Si50 5.99 7.31 15.19; Si52 5.78 2.64 15.49; F85 6.30 8.99 15.08; F86 6.09 11.93 15.62"}, "notes_on_the_results": {"doubts": ["By the path's end, Si42–Si50 parted too. The search didn't ask for that, and the energies include it.", "At the saddle none of the step's own bonds is clearly forming or breaking: each is either well beyond a bond's length or little changed by the unstable mode, in which F85 moves most. So it's either a very loose saddle or that of another motion on the way, such as a group's turning. Values that rest on it are this path's, and a better path may lie lower."]}, "run_times": ["r²SCAN+rVV10 relaxation, with the learned potential PET-MAD choosing the steps, 18 runs (80 to 86 atoms): 28 to 119 s each on 16 vCPUs (AMD EPYC, Intel Xeon).", "r²SCAN+rVV10 single point, with a search for lower electronic states, 21 runs (80 to 86 atoms): 47 to 362 s each on 16 vCPUs (AMD EPYC, Intel Xeon).", "search for the lowest product with the learned potential PET-MAD and D3(BJ), 4 runs (82 to 86 atoms): 103 to 406 s each on 16 vCPUs (AMD EPYC, Intel Xeon).", "r²SCAN+rVV10 relaxation of a molecule in the DFT code, with the learned potential PET-MAD choosing the steps, 3 runs (2 to 5 atoms): 16 to 33 s each on 8 vCPUs (AMD EPYC).", "r²SCAN+rVV10 single point of a molecule in the DFT code, with a search for lower electronic states, 3 runs (2 to 5 atoms): 15 to 26 s each on 8 vCPUs (AMD EPYC).", "relaxations with the learned potential PET-MAD and D3(BJ) (84 atoms): 204 s on 8 vCPUs (AMD EPYC).", "search for the step's paths with the learned potential PET-MAD and D3(BJ), 2 runs (86 atoms): 1,567 to 8,351 s each on 16 vCPUs (AMD EPYC).", "starts for a second search with the learned potential PET-MAD and D3(BJ), 2 runs (86 atoms): 179 to 536 s each on 8 vCPUs (AMD EPYC, Intel Xeon).", "searches for saddles and their ends with a learned potential, and not DFT, 2 runs (86 atoms): 80 to 84 s each on one shared H100.", "r²SCAN+rVV10 search for saddles and their ends in the DFT code, with the learned potential PET-MAD choosing the steps, 2 runs (86 atoms): 1,363 to 6,966 s each on 16 vCPUs (AMD EPYC).", "first guesses at the step's saddles with the learned potential PET-MAD and D3(BJ) (86 atoms): 213 s on 16 vCPUs (Intel Xeon).", "relaxations with a learned potential, and not DFT (81 atoms): 19 s on one shared H100.", "checks of the proposed structures with the learned potential PET-MAD and D3(BJ) (86 atoms): 29 s on 8 vCPUs (AMD EPYC).", "rev-vdW-DF2 single point of a molecule in the DFT code, with a search for lower electronic states, 2 runs (2 to 5 atoms): 8 to 19 s each on 8 vCPUs (AMD EPYC, Intel Xeon).", "RPBE single point of a molecule in the DFT code, with a search for lower electronic states, 2 runs (2 to 5 atoms): 5 to 11 s each on 8 vCPUs (AMD EPYC).", "HSE06-D3(BJ) single point of a molecule in the DFT code, with a search for lower electronic states, 2 runs (2 to 5 atoms): 14 to 15 s each on 8 vCPUs (AMD EPYC).", "ωB97M-V single point of a molecule in the DFT code, with a search for lower electronic states, 2 runs (2 to 5 atoms): 33 to 44 s each on 8 vCPUs (AMD EPYC).", "rev-vdW-DF2 single point, with a search for lower electronic states, 4 runs (81 to 86 atoms): 43 to 68 s each on 16 vCPUs (AMD EPYC, Intel Xeon).", "RPBE single point, with a search for lower electronic states, 4 runs (81 to 86 atoms): 44 to 78 s each on 16 vCPUs (AMD EPYC, Intel Xeon).", "HSE06-D3(BJ) single point, with a search for lower electronic states, 3 runs (81 to 86 atoms): 14 to 16 s each on one H200.", "ωB97M-V single point, with a search for lower electronic states, 3 runs (81 to 86 atoms): 36 to 39 s each on one H200.", "r²SCAN+rVV10 force constants by finite differences in the DFT code, 8 runs (81 to 86 atoms): 674 to 1,291 s each on 16 vCPUs (AMD EPYC 9755, Intel Xeon 6975P-C).", "r²SCAN+rVV10 force constants by finite differences in the DFT code, 2 runs (2 to 5 atoms): 20 to 125 s each on 8 vCPUs (AMD EPYC, Intel Xeon).", "rev-vdW-DF2 single points on 3 structures in the DFT code, with a search for lower electronic states (86 atoms): 200 s on 16 vCPUs (AMD EPYC).", "RPBE single points on 3 structures in the DFT code, with a search for lower electronic states (86 atoms): 286 s on 16 vCPUs (Intel Xeon).", "HSE06-D3(BJ) single points on 3 structures in the DFT code, with a search for lower electronic states (86 atoms): 2,059 s on 16 vCPUs (AMD EPYC).", "search for open lines to the bond with the learned potential PET-MAD and D3(BJ) (86 atoms): 592 s on 16 vCPUs (Intel Xeon).", "r²SCAN+rVV10 search for a direct attack in the DFT code, with the learned potential PET-MAD choosing the steps (86 atoms): 490 s on 16 vCPUs (AMD EPYC).", "HSE06-D3(BJ) single point, with a search for lower electronic states (86 atoms): 17 s on one H100.", "ωB97M-V single point, with a search for lower electronic states (86 atoms): 42 s on one H100."]}